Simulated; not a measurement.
{"subject": "A step of wet etching: the Si–Br bond of Si(SiH₃)₃–Br, attacked in water by HO₂⁻, keeping its O–O bond, with 3 further water molecules", "context": "The cluster is a free molecule that stands for one site of silicon after a halogen's etch, with no lattice to hold it. The etchant is met in the SC-1 clean. Clusters and etchants are crossed systematically, so this needn't be a workable etch, and one step's rate isn't a film's etch rate.", "cluster_smiles": "[SiH3][Si:1]([SiH3])([SiH3])[Br:2]", "etchant_smiles": "[O-:3]O", "numbered_atoms": "1 is the centre, 2 leaves it, and 3 or an atom like it attacks. Protons on N, O, S and halogens are free to move, so the names are of the starting forms.", "total_charge": -1, "method": {"search": "A learned potential (OrbMol-v2), with a correction for the solvent that we fitted to DFT, searched at random for the complexes, intermediates and saddles, with protons passing directly or by way of the other molecules. It kept only paths on which the named etchant breaks the named bond, though a water may bind the centre too, and which leave the cluster's other bonds whole. So an attack by another of the molecules, on another bond or on a capping group may be faster. Most of that search ran on a quicker network that we taught to copy the potential, which then refined the lowest. All structures are closed shells, so no path by way of radicals, or of the solid's own electrons and holes, was searched.", "structures_and_vibrations": "B3LYP-D4 in PySCF, in a C-PCM continuum of water with SMD's radii (but at least 2 Å for metals), then converged the lowest candidates, followed each saddle downhill to both its ends by relaxations in short steps, and gave the vibrations, by differences of its forces. Its basis is def2-SVP on H to F, and def2-TZVP on heavier atoms without the main groups' f functions, with diffuse functions on N, chalcogens and halogens. Every structure, vibration and energy here is from DFT or beyond. ", "energies": "Final energies are single points by PySCF, in the def2-TZVPD basis with density fitting, in SMD's continuum of water at 25 °C, with SMD18's radii for Br and I and at least 2 Å for each metal. Elements past Kr have def2's scalar-relativistic core potentials, and there is no other relativity, no spin–orbit coupling and no counterpoise correction. The second continuum is C-PCM, with 1.2 times the van der Waals radii (1.32 Å for H, and at least 2.4 Å for metals) and no surface tensions. The values in a vacuum are on the same structures. There most ions with two or more negative charges don't bind their last electrons, which only the basis holds in. CCSD(T) is a composite estimate of its basis limit in a vacuum, with ωB97M-V's solvation energy added: Hartree–Fock in quadruple zeta, MP2's correlation extrapolated from triple and quadruple zeta (both by PySCF), and Psi4's DLPNO-CCSD(T) less its local MP2 in triple zeta, with its normal cut-offs, but for a tight one on pairs and looser ones on triples. The bases are jun-cc-pV(n+d)Z for H, B to F and Al to Cl, cc-pwCVnZ for the d block, and aug-cc-pwCVnZ less its highest diffuse shell for the heavier p block, with core potentials from Cu on. The d block's outer cores and the heavier p block's d shells are correlated, and other cores are frozen. On 14 small reactions of ours, the local approximation was 0.014 eV (0.6% of their mean size) from canonical CCSD(T) on average, and at most 0.04 eV (3%), and bound every complex a little too weakly.", "charges_and_bond_orders": "Charges, Wiberg's bond orders (both in intrinsic atomic orbitals) and frontier levels are ωB97M-V's in SMD. Atoms are numbered by their lines in that point's own structure, and angles are in degrees.", "free_energies": "A free energy adds to each method's energy the zero-point and thermal terms of a rigid rotor and harmonic oscillator, with Grimme's free-rotor entropy for soft modes, at 1 mol/L. Each state is the lowest arrangement that was found for it, with no symmetry number or entropy of conformers, so values are for one bond. Changes of conformer and of hydrogen bonds, the moves of protons away from an intermediate's centre or within the reactants' and products' complexes, and a metal's uptake of water are all taken to be fast.", "barriers_and_rates": "The barrier is the largest rise in free energy along the path, from the separate reactants, their complex, or any intermediate that is reached before that rise's top. B3LYP-D4, with estimated thermal terms, judges which minima off the path are so reached. But where such a minimum seemed deep enough to raise the barrier, and its way in lay within about 30 kJ/mol of that top, ωB97M-V at 25 °C settles it for all methods. Every method's barrier is along the path that is lowest by ωB97M-V, which needn't be its own lowest. Rates are Eyring's, with no tunnelling or recrossing. The continuum is that of pure water at 25 °C at every temperature, which is a rough stand-in for a hot or concentrated bath, and its own entropy is counted in the energy. Bringing molecules together costs a gas's entropy here, so a barrier from the separate reactants probably grows too fast with temperature, by roughly 15 kJ/mol in 100 K, and these rates give no reliable activation energy."}, "known_errors": "These calculations missed their check against measurements, in every method. On 31 measured rates of molecules in water, ωB97M-V's barriers are 13 kJ/mol (17%) off on average, which is over a hundredfold in rate. It orders 49 of 53 clearly different pairs of molecules' rates rightly, but its differences are about as far off as the measured ones are large. Against 19 etch rates of Si, Ge and their compounds, each taken as one site's barrier, it's 27 kJ/mol (30%) off, and orders only 16 of 21 clear pairs rightly, so it doesn't predict selectivities. Its 22 activation energies are 30 kJ/mol (51%) too low on average. No molecule tested an oxidation, fluoride's attack on Si, or any bond of Si or Ge but Si–O, and nothing tested HfO₂, ZrO₂, a low-k film or any III–V compound but AlN. In our own tests, three new searches in place of the one, with an earlier and less thorough way of following them up, moved 102 barriers by 4 kJ/mol (6%) on average, 13 of them by over 10, and by at most 26. Converging and vibrating the structures again in a triple-zeta basis on every atom moved 21 smaller cases' barriers by 1.2 kJ/mol (1.4%) on average, and by at most 4. The forces leave out the grid's response. Adding it, on a finer grid, moved 34 structures' free energies by 0.3 kJ/mol on average (0.4% of a typical barrier), and by at most 3.", "separate_reactants": {"about": "The zero of every level is the cluster alone at 1 mol/L, and the etchant together with its waters at 1 mol/L, each in the continuum. The etchant's waters are arranged as in a further search, for forms with fewer hydrogen bonds, whose softer vibrations lower the free energy. ", "cluster": {"centre": "Si2", "centre's_charge": 0.14, "centre's_neighbours": [{"atoms": "Si2–Br5", "group": "Br, which leaves", "length_ang": 2.303, "bond_order": 0.86, "charge": -0.32, "hydrogen_bonds_accepted": 0}, {"atoms": "Si2–Si1", "group": "SiH₃", "length_ang": 2.346, "bond_order": 0.97, "charge": 0.42, "angle_from_the_leaving_atom": 106}, {"atoms": "Si2–Si3", "group": "SiH₃", "length_ang": 2.346, "bond_order": 0.97, "charge": 0.42, "angle_from_the_leaving_atom": 106}, {"atoms": "Si2–Si4", "group": "SiH₃", "length_ang": 2.346, "bond_order": 0.97, "charge": 0.42, "angle_from_the_leaving_atom": 106}], "highest_filled_eV": -9.547, "lowest_empty_eV": 0.407}, "etchant_with_its_waters": {"molecules": "HO₂⁻ + 3 H₂O", "highest_filled_eV": -8.871, "imaginary_modes_counted_as_real_per_cm": ["54i"]}}, "mechanism": "associative: the centre takes a new group, and the bond breaks afterwards", "lowest_path_found": [{"point": "held point 1", "what": "No lower saddle was found for this part, in which Si2–O6 forms. In its place this is the structure relaxed with Si2–O7 held apart, from which DFT falls to this part's other end when it's let go. But that descent doesn't close the held bond, and stops with those atoms still 2.68 Å apart.", "force_left_on_that_bond_eV_per_ang": 0.07, "free_energy_at_25_C_kJ_per_mol": {"ωB97M-V": 31.3, "PBE0-D3(BJ)": 38.2, "r²SCAN-D4": 31.8, "LC-ωPBE-D3(BJ)": 36.4, "ωB97M-V in C-PCM": 36.7}, "energy_without_thermal_terms_by_ωB97M-V_kJ_per_mol": -29.7, "centre": "Si2", "centre's_charge": 0.14, "centre's_neighbours": [{"atoms": "Si2–Br5", "group": "Br, which leaves", "length_ang": 2.322, "bond_order": 0.83, "charge": -0.34, "hydrogen_bonds_accepted": 0}, {"atoms": "Si2–Si1", "group": "SiH₃", "length_ang": 2.346, "bond_order": 0.97, "charge": 0.43, "angle_from_the_leaving_atom": 102}, {"atoms": "Si2–Si3", "group": "SiH₃", "length_ang": 2.348, "bond_order": 0.97, "charge": 0.42, "angle_from_the_leaving_atom": 104}, {"atoms": "Si2–Si4", "group": "SiH₃", "length_ang": 2.346, "bond_order": 0.97, "charge": 0.42, "angle_from_the_leaving_atom": 103}, {"atoms": "Si2–O7", "group": "OH(O)", "length_ang": 4.568, "bond_order": 0, "charge": -0.5, "hydrogen_bonds_accepted": 0, "angle_from_the_leaving_atom": 171}]}, {"point": "intermediate 1", "what": "an adduct", "molecules": "Si₄H₁₀O₂Br⁻ + 3 H₂O", "free_energy_at_25_C_kJ_per_mol": {"ωB97M-V": -53.9, "PBE0-D3(BJ)": -40.2, "r²SCAN-D4": -43.7, "LC-ωPBE-D3(BJ)": -41.4, "ωB97M-V in C-PCM": -68.4}, "energy_without_thermal_terms_by_ωB97M-V_kJ_per_mol": -131.9, "centre": "Si2", "centre's_charge": 0.38, "centre's_neighbours": [{"atoms": "Si2–Br5", "group": "Br, which leaves", "length_ang": 2.934, "bond_order": 0.22, "charge": -0.71, "hydrogen_bonds_accepted": 0}, {"atoms": "Si2–Si1", "group": "SiH₃", "length_ang": 2.34, "bond_order": 0.97, "charge": 0.4, "angle_from_the_leaving_atom": 79}, {"atoms": "Si2–Si3", "group": "SiH₃", "length_ang": 2.341, "bond_order": 0.97, "charge": 0.4, "angle_from_the_leaving_atom": 79}, {"atoms": "Si2–Si4", "group": "SiH₃", "length_ang": 2.346, "bond_order": 0.96, "charge": 0.4, "angle_from_the_leaving_atom": 80}, {"atoms": "Si2–O6", "group": "O(O)", "length_ang": 1.785, "bond_order": 0.54, "charge": -0.5, "hydrogen_bonds_accepted": 2, "angle_from_the_leaving_atom": 176}]}, {"point": "held point 2", "what": "No clearly lower saddle was found for this part, in which Si2–Br5 breaks. So B3LYP-D4 held that bond at a series of lengths, and relaxed each structure from its neighbour, starting from an arrangement that the learned potential had searched for. All of that scan lies under a minimum with the bond whole, in another arrangement, so this is that minimum, with the bond held. Any barrier between the two arrangements isn't counted.", "scan's_lengths_ang": [2.94, 3.06], "scan's_B3LYP-D4_energies_above_a_minimum_with_the_bond_whole_kJ_per_mol": [-10.7, -11.3], "free_energy_at_25_C_kJ_per_mol": {"ωB97M-V": -53.3, "PBE0-D3(BJ)": -39.6, "r²SCAN-D4": -43.1, "LC-ωPBE-D3(BJ)": -40.9, "ωB97M-V in C-PCM": -67.9}, "energy_without_thermal_terms_by_ωB97M-V_kJ_per_mol": -131.9, "centre": "Si2", "centre's_charge": 0.38, "centre's_neighbours": [{"atoms": "Si2–Br5", "group": "Br, which leaves", "length_ang": 2.934, "bond_order": 0.22, "charge": -0.71, "hydrogen_bonds_accepted": 0}, {"atoms": "Si2–Si1", "group": "SiH₃", "length_ang": 2.34, "bond_order": 0.97, "charge": 0.4, "angle_from_the_leaving_atom": 79}, {"atoms": "Si2–Si3", "group": "SiH₃", "length_ang": 2.341, "bond_order": 0.97, "charge": 0.4, "angle_from_the_leaving_atom": 79}, {"atoms": "Si2–Si4", "group": "SiH₃", "length_ang": 2.346, "bond_order": 0.96, "charge": 0.4, "angle_from_the_leaving_atom": 80}, {"atoms": "Si2–O6", "group": "O(O)", "length_ang": 1.785, "bond_order": 0.54, "charge": -0.5, "hydrogen_bonds_accepted": 2, "angle_from_the_leaving_atom": 176}]}, {"point": "the products' complex", "molecules": "Si₄H₁₀O₂ + Br⁻ + 3 H₂O", "free_energy_at_25_C_kJ_per_mol": {"ωB97M-V": -54.9, "PBE0-D3(BJ)": -48.6, "r²SCAN-D4": -56.4, "LC-ωPBE-D3(BJ)": -42.6, "ωB97M-V in C-PCM": -74.5}, "energy_without_thermal_terms_by_ωB97M-V_kJ_per_mol": -132.7, "centre": "Si2", "centre's_charge": 0.45, "centre's_neighbours": [{"atoms": "Si2–Br5", "group": "Br, which leaves", "length_ang": 6.374, "bond_order": 0, "charge": -0.85, "hydrogen_bonds_accepted": 2}, {"atoms": "Si2–Si1", "group": "SiH₃", "length_ang": 2.353, "bond_order": 0.96, "charge": 0.38}, {"atoms": "Si2–Si3", "group": "SiH₃", "length_ang": 2.353, "bond_order": 0.96, "charge": 0.37}, {"atoms": "Si2–Si4", "group": "SiH₃", "length_ang": 2.351, "bond_order": 0.97, "charge": 0.4}, {"atoms": "Si2–O6", "group": "O(O)", "length_ang": 1.711, "bond_order": 0.68, "charge": -0.53, "hydrogen_bonds_accepted": 1}]}], "barrier": {"at_25_C_kJ_per_mol": {"ωB97M-V": 31.3, "PBE0-D3(BJ)": 38.2, "r²SCAN-D4": 31.8, "LC-ωPBE-D3(BJ)": 36.4, "ωB97M-V in C-PCM": 36.7}, "range_over_the_methods_kJ_per_mol": 6.9, "that_range_as_percent_of_ωB97M-V's_barrier": 22, "by_ωB97M-V_it_runs": "from the separate reactants to held point 1", "its_parts_by_ωB97M-V_kJ_per_mol": {"energy_in_a_vacuum": -75.8, "the_continuum": 46.0, "zero_point_energy": 5.9, "thermal_enthalpy": 0.8, "minus_T_times_entropy": 54.4}, "the_same_rise_by_the_structures'_B3LYP-D4_kJ_per_mol": 40.9}, "rates": [{"celsius": 25, "barrier_by_ωB97M-V_kJ_per_mol": 31.3, "log10_of_the_rate_per_second_with_1_mol_per_L_of_etchant": {"ωB97M-V": 7.3, "PBE0-D3(BJ)": 6.1, "r²SCAN-D4": 7.2, "LC-ωPBE-D3(BJ)": 6.4, "ωB97M-V in C-PCM": 6.4}, "log10_of_the_dilute_rate_constant_from_the_separate_reactants_by_ωB97M-V_L_per_mol_s": 7.3}, {"celsius": 80, "barrier_by_ωB97M-V_kJ_per_mol": 41.5, "log10_of_the_rate_per_second_with_1_mol_per_L_of_etchant": {"ωB97M-V": 6.7, "PBE0-D3(BJ)": 5.7, "r²SCAN-D4": 6.7, "LC-ωPBE-D3(BJ)": 6.0, "ωB97M-V in C-PCM": 5.9}}], "no_reactants'_complex": "By ωB97M-V at 25 °C, the lowest that was found lies above both the separate reactants and a saddle or held point that leads on from it, so it's left out, and the path starts from the separate reactants.", "another_path": {"mechanism": "associative: the centre takes a new group, and the bond breaks afterwards", "points": [{"point": "held point 3", "what": "No lower saddle was found for this part, in which Si2–O7 forms. In its place this is the structure relaxed with Si2–O7 held apart, from which DFT falls to the bonded side when it's let go.", "force_left_on_that_bond_eV_per_ang": 0.08, "free_energy_at_25_C_kJ_per_mol": {"ωB97M-V": 35.4, "PBE0-D3(BJ)": 40.6, "r²SCAN-D4": 36.9, "LC-ωPBE-D3(BJ)": 39.9, "ωB97M-V in C-PCM": 38.9}, "energy_without_thermal_terms_by_ωB97M-V_kJ_per_mol": -27.9, "centre": "Si2", "centre's_charge": 0.15, "centre's_neighbours": [{"atoms": "Si2–Br5", "group": "Br, which leaves", "length_ang": 2.33, "bond_order": 0.82, "charge": -0.35, "hydrogen_bonds_accepted": 0}, {"atoms": "Si2–Si1", "group": "SiH₃", "length_ang": 2.345, "bond_order": 0.97, "charge": 0.43, "angle_from_the_leaving_atom": 101}, {"atoms": "Si2–Si3", "group": "SiH₃", "length_ang": 2.347, "bond_order": 0.98, "charge": 0.42, "angle_from_the_leaving_atom": 102}, {"atoms": "Si2–Si4", "group": "SiH₃", "length_ang": 2.345, "bond_order": 0.97, "charge": 0.42, "angle_from_the_leaving_atom": 102}, {"atoms": "Si2–O7", "group": "OH(O)", "length_ang": 3.367, "bond_order": 0, "charge": -0.47, "hydrogen_bonds_accepted": 0, "angle_from_the_leaving_atom": 178}], "other_imaginary_modes_counted_as_real_per_cm": ["15i"]}, {"point": "intermediate 2", "what": "an adduct", "molecules": "Si₄H₁₀O₂Br⁻ + 3 H₂O", "free_energy_at_25_C_kJ_per_mol": {"ωB97M-V": 9.0, "PBE0-D3(BJ)": 19.1, "r²SCAN-D4": 12.7, "LC-ωPBE-D3(BJ)": 21.0, "ωB97M-V in C-PCM": -1.7}, "energy_without_thermal_terms_by_ωB97M-V_kJ_per_mol": -69.9, "centre": "Si2", "centre's_charge": 0.33, "centre's_neighbours": [{"atoms": "Si2–Br5", "group": "Br, which leaves", "length_ang": 2.811, "bond_order": 0.3, "charge": -0.67, "hydrogen_bonds_accepted": 0}, {"atoms": "Si2–Si1", "group": "SiH₃", "length_ang": 2.336, "bond_order": 0.98, "charge": 0.42, "angle_from_the_leaving_atom": 82}, {"atoms": "Si2–Si3", "group": "SiH₃", "length_ang": 2.34, "bond_order": 0.97, "charge": 0.41, "angle_from_the_leaving_atom": 82}, {"atoms": "Si2–Si4", "group": "SiH₃", "length_ang": 2.345, "bond_order": 0.97, "charge": 0.4, "angle_from_the_leaving_atom": 83}, {"atoms": "Si2–O6", "group": "OH(O)", "length_ang": 1.86, "bond_order": 0.45, "charge": -0.41, "hydrogen_bonds_accepted": 0, "angle_from_the_leaving_atom": 178}]}, {"point": "saddle 1", "what": "Between the two ends of its descents, Si2–Br5 breaks and H24 moves from O6 to O9.", "unstable_mode_per_cm": "346i", "that_mode_mostly_changes": ["O6–H24", "O9–H24"], "free_energy_at_25_C_kJ_per_mol": {"ωB97M-V": 17.5, "PBE0-D3(BJ)": 22.0, "r²SCAN-D4": 13.8, "LC-ωPBE-D3(BJ)": 26.8, "ωB97M-V in C-PCM": 8.0}, "energy_without_thermal_terms_by_ωB97M-V_kJ_per_mol": -56.1, "centre": "Si2", "centre's_charge": 0.41, "centre's_neighbours": [{"atoms": "Si2–Br5", "group": "Br, which leaves", "length_ang": 3.07, "bond_order": 0.17, "charge": -0.75, "hydrogen_bonds_accepted": 0}, {"atoms": "Si2–Si1", "group": "SiH₃", "length_ang": 2.342, "bond_order": 0.97, "charge": 0.4, "angle_from_the_leaving_atom": 77}, {"atoms": "Si2–Si3", "group": "SiH₃", "length_ang": 2.344, "bond_order": 0.97, "charge": 0.39, "angle_from_the_leaving_atom": 77}, {"atoms": "Si2–Si4", "group": "SiH₃", "length_ang": 2.349, "bond_order": 0.96, "charge": 0.39, "angle_from_the_leaving_atom": 78}, {"atoms": "Si2–O6", "group": "O(O)", "length_ang": 1.754, "bond_order": 0.57, "charge": -0.49, "hydrogen_bonds_accepted": 1, "angle_from_the_leaving_atom": 177}], "other_changing_bonds": [{"atoms": "O6–H24", "length_ang": 1.242, "bond_order": 0.38}, {"atoms": "O9–H24", "length_ang": 1.17, "bond_order": 0.45}]}, "the products' complex"], "barrier_at_25_C_kJ_per_mol": {"ωB97M-V": 35.4, "PBE0-D3(BJ)": 40.6, "r²SCAN-D4": 36.9, "LC-ωPBE-D3(BJ)": 39.9, "ωB97M-V in C-PCM": 38.9}}, "net_reaction": {"about": "That bond's reaction with the neutral reagent, between separate molecules in the continuum with no explicit water, each at 1 mol/L but for water, which is pure. Against eight measured equilibria, ωB97M-V's net reactions are 28 kJ/mol (109%) too favourable for the four in which HF replaces a borate's OH, and 6 (47%) off on average for the rest.", "smiles": "OO + [SiH3][Si]([SiH3])([SiH3])Br >> Br + OO[Si]([SiH3])([SiH3])[SiH3]", "free_energy_at_25_C_kJ_per_mol": {"ωB97M-V": 40.2, "PBE0-D3(BJ)": 49.3, "r²SCAN-D4": 36.3, "LC-ωPBE-D3(BJ)": 46.0, "CCSD(T)": 41.4, "ωB97M-V in C-PCM": 33.6}, "energy_without_thermal_terms_by_ωB97M-V_kJ_per_mol": 45.4}, "other_saddles_or_held_points": {"about": "These are the structures' own B3LYP-D4 energies, with no thermal terms, above the separate reactants. None is on the paths above.", "list": [{"between": ["the reactants' complex", "the products' complex"], "is_a_saddle": true, "energy_kJ_per_mol": -14.3, "changing_bonds_ang": ["Si–O 2.46"]}]}, "starts_in_the_search": 9708, "doubts": ["Some of these results are doubtful; see the notes after them."], "series": ["Si–Br, with H or SiH₃ on the centre, in which what changes is the number of SiH₃ groups on the centre", "Si(SiH₃)₃–Br with each etchant"], "structures_ang": {"the separate cluster": ["Si 1.921 -0.595 1.038", "Si -0.146 0.277 0.353", "Si -1.798 -1.371 0.111", "Si 0.032 1.670 -1.526", "Br -0.856 1.632 2.076", "H 1.742 -1.371 2.292", "H 2.877 0.517 1.278", "H 2.455 -1.486 -0.024", "H -1.923 -2.139 1.376", "H -3.098 -0.729 -0.208", "H -1.415 -2.291 -0.992", "H 0.496 0.867 -2.688", "H -1.294 2.265 -1.833", "H 1.008 2.754 -1.251"], "held point 1": ["Si 2.314 -0.384 0.095", "Si 0.784 -1.123 -1.522", "Si -0.715 -2.801 -0.850", "Si -0.314 0.477 -2.841", "Br 2.176 -2.199 -3.036", "O -0.936 0.770 0.996", "O -2.348 1.153 0.903", "O -0.226 2.036 3.228", "O 0.445 2.622 -0.280", "O -0.795 -1.400 2.491", "H 1.676 0.212 1.289", "H 3.109 -1.570 0.512", "H 3.232 0.601 -0.532", "H -0.052 -3.765 0.064", "H -1.157 -3.524 -2.072", "H -1.903 -2.212 -0.185", "H -1.436 1.107 -2.102", "H 0.634 1.514 -3.319", "H -0.868 -0.241 -4.021", "H -2.552 0.973 -0.030", "H -0.189 2.975 2.998", "H -0.493 1.575 2.376", "H 1.080 2.931 0.381", "H -0.088 1.913 0.198", "H -0.512 -1.057 3.351", "H -0.866 -0.583 1.907"], "intermediate 1": ["Si 1.700 1.135 2.210", "Si 0.012 1.070 0.590", "Si -2.122 1.808 1.210", "Si 0.658 1.511 -1.621", "Br 0.475 3.963 0.768", "O -0.230 -0.682 0.351", "O -0.699 -1.303 1.581", "O -2.032 -1.608 -1.553", "O 1.839 -2.252 -0.695", "O -0.018 -3.333 -2.549", "H 1.280 1.865 3.433", "H 2.942 1.751 1.678", "H 2.052 -0.256 2.629", "H -3.062 0.650 1.295", "H -2.121 2.469 2.540", "H -2.684 2.744 0.204", "H -0.274 2.468 -2.269", "H 0.640 0.260 -2.435", "H 2.039 2.053 -1.677", "H 0.070 -1.843 1.844", "H -2.207 -0.870 -2.156", "H -1.433 -1.233 -0.868", "H 2.109 -2.871 0.000", "H 1.146 -1.693 -0.277", "H 0.697 -3.037 -1.944", "H -0.777 -2.768 -2.288"], "held point 2": ["Si 1.700 1.135 2.210", "Si 0.012 1.070 0.590", "Si -2.122 1.808 1.210", "Si 0.658 1.511 -1.621", "Br 0.475 3.963 0.768", "O -0.230 -0.682 0.351", "O -0.699 -1.303 1.581", "O -2.032 -1.608 -1.553", "O 1.839 -2.252 -0.695", "O -0.018 -3.333 -2.549", "H 1.280 1.865 3.433", "H 2.942 1.751 1.678", "H 2.052 -0.256 2.629", "H -3.062 0.650 1.295", "H -2.121 2.469 2.540", "H -2.684 2.744 0.204", "H -0.274 2.468 -2.269", "H 0.640 0.260 -2.435", "H 2.039 2.053 -1.677", "H 0.070 -1.843 1.844", "H -2.207 -0.870 -2.156", "H -1.433 -1.233 -0.868", "H 2.109 -2.871 0.000", "H 1.146 -1.693 -0.277", "H 0.697 -3.037 -1.944", "H -0.777 -2.768 -2.288"], "the products' complex": ["Si -1.205 -0.840 -3.334", "Si -0.719 -0.685 -1.038", "Si 0.814 -2.355 -0.406", "Si -2.661 -0.774 0.286", "Br 2.416 4.097 1.778", "O -0.126 0.879 -0.681", "O 1.183 1.066 -1.291", "O 2.659 0.915 0.892", "O -0.424 2.352 1.701", "O 0.793 0.128 2.812", "H 0.036 -0.780 -4.150", "H -1.883 -2.138 -3.594", "H -2.106 0.267 -3.748", "H 1.082 -2.319 1.055", "H 0.206 -3.669 -0.749", "H 2.098 -2.219 -1.139", "H -3.584 0.341 -0.047", "H -2.302 -0.698 1.726", "H -3.344 -2.067 0.022", "H 1.783 1.011 -0.479", "H 2.063 0.507 1.565", "H 2.706 1.860 1.169", "H -0.362 1.935 0.816", "H 0.360 2.945 1.742", "H 0.271 -0.655 2.581", "H 0.246 0.895 2.514"], "held point 3": ["Si 2.000 -1.650 -0.268", "Si 0.422 -0.950 -1.854", "Si -1.556 -2.214 -1.889", "Si 0.074 1.343 -2.206", "Br 1.447 -1.594 -3.844", "O -0.469 0.830 1.869", "O -1.158 -0.124 1.003", "O 0.409 -0.685 3.832", "O -1.955 3.005 1.930", "O 1.788 1.602 0.769", "H 3.292 -0.964 -0.519", "H 1.565 -1.428 1.130", "H 2.196 -3.109 -0.482", "H -2.456 -1.874 -0.759", "H -1.211 -3.658 -1.823", "H -2.263 -1.949 -3.170", "H 1.375 2.033 -2.390", "H -0.708 1.469 -3.465", "H -0.691 1.978 -1.107", "H -1.796 0.434 0.527", "H 1.092 -1.239 3.427", "H 0.072 -0.108 3.076", "H -2.608 2.875 2.634", "H -1.397 2.166 1.939", "H 1.629 2.512 0.483", "H 0.907 1.298 1.157"], "intermediate 2": ["Si 1.742 -1.424 -1.794", "Si 1.198 0.239 -0.245", "Si 0.341 2.293 -0.964", "Si 2.343 0.200 1.801", "Br 3.602 1.361 -1.173", "O -0.363 -0.545 0.393", "O -1.366 -0.626 -0.674", "O -1.998 -3.192 -0.623", "O -1.633 0.639 2.245", "O -3.427 0.786 0.228", "H 3.098 -1.964 -1.520", "H 0.792 -2.570 -1.731", "H 1.711 -0.885 -3.178", "H -1.102 2.442 -0.627", "H 0.478 2.440 -2.436", "H 1.059 3.415 -0.306", "H 1.489 -0.376 2.881", "H 3.564 -0.640 1.703", "H 2.727 1.572 2.220", "H -2.670 0.274 -0.194", "H -1.243 -3.642 -1.030", "H -1.750 -2.218 -0.648", "H -1.911 0.051 2.965", "H -0.837 -0.093 1.199", "H -2.444 0.802 1.696", "H -3.399 1.662 -0.187"], "saddle 1": ["Si 1.626 -2.304 -1.859", "Si 1.072 -0.561 -0.397", "Si 0.812 1.572 -1.333", "Si 2.257 -0.574 1.631", "Br 3.916 0.165 -1.295", "O -0.518 -1.025 0.180", "O -1.479 -1.081 -0.932", "O -3.160 0.865 -0.879", "O -1.693 -0.400 2.189", "O -2.859 1.798 1.584", "H 2.848 -3.028 -1.424", "H 0.525 -3.313 -1.886", "H 1.815 -1.834 -3.256", "H -0.594 2.044 -1.174", "H 1.110 1.592 -2.789", "H 1.667 2.579 -0.653", "H 3.325 -1.605 1.649", "H 2.848 0.753 1.940", "H 1.325 -0.898 2.757", "H -2.995 1.552 0.621", "H -2.851 1.505 -1.538", "H -2.453 0.119 -0.880", "H -2.129 0.517 2.031", "H -1.105 -0.689 1.221", "H -1.057 -0.303 2.919", "H -2.251 2.554 1.576"]}, "notes_on_the_results": {"doubts": ["The highest point of the climb is held point 1, and no saddle, so the barrier is only a rough one."]}, "run_times": ["search by a learned potential (OrbMol-v2) plus a model of solvation (26 atoms): 561 s on 32 vCPUs (AMD EPYC).", "convergence of saddles, with the descents to their ends, by B3LYP-D4 in C-PCM water, in PySCF, 5 runs (26 atoms): 323 to 874 s each on 8 vCPUs (AMD EPYC).", "relaxation of the lowest candidates by B3LYP-D4 in C-PCM water, in PySCF, 5 runs (14 to 26 atoms): 30 to 566 s each on 8 vCPUs (AMD EPYC, Intel Xeon).", "vibrations by B3LYP-D4 in C-PCM water, in PySCF, 8 runs (26 atoms): 472 to 872 s each on 32 vCPUs (AMD EPYC, Intel Xeon).", "def2-TZVPD single points in PySCF, in four functionals in SMD water, and in ωB97M-V also in C-PCM and a vacuum, 15 runs (2 to 26 atoms): 16 to 1,339 s each on 4 vCPUs (AMD EPYC, Intel Xeon).", "search by a learned potential (OrbMol-v2) plus a model of solvation, 5 runs (12 to 26 atoms): 27 to 619 s each on 16 vCPUs (AMD EPYC).", "relaxed scan of a bond by B3LYP-D4 in C-PCM water, in PySCF (26 atoms): 207 s on 8 vCPUs (Intel Xeon).", "vibrations by B3LYP-D4 in C-PCM water, in PySCF, 2 runs (14 to 16 atoms): 174 to 211 s each on 16 vCPUs (AMD EPYC, Intel Xeon).", "relaxation of the lowest candidates by B3LYP-D4 in C-PCM water, in PySCF, 5 runs (2 to 16 atoms): 16 to 139 s each on 4 vCPUs (AMD EPYC, Intel Xeon).", "vibrations by B3LYP-D4 in C-PCM water, in PySCF, 4 runs (2 to 12 atoms): 7 to 170 s each on 4 vCPUs (AMD EPYC).", "search by a learned potential (OrbMol-v2) plus a model of solvation, with no result as it stopped with an error: 42 s on 16 vCPUs (Intel Xeon).", "search by a learned potential (OrbMol-v2) plus a model of solvation, 2 runs (2 to 4 atoms): 18 to 60 s each on 4 vCPUs (AMD EPYC)."]}